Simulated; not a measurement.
{"formula": "Bi3SbO7", "space_group": "P-1", "property": "band gap under pressure", "method": {"name": "r²SCAN, from cells of slightly less and more volume with the shape and atoms relaxed, at 0 K", "program": "dft", "known_error": "In our tests of r²SCAN on nine mostly stiff crystals without moments, the gap's dE/d ln V was on average 1.0 eV from the measured one and its dE/dP 7 meV per GPa, though a soft crystal's error per GPa can be many times that."}, "notes": ["The slopes leave out spin–orbit coupling, which can change them.", "The remaining notes are on the crystal's structure and ground state.", "With spin–orbit coupling a gap in r²SCAN is usually too narrow, so it needn't be nearer the real one than the gap without."], "caution": "Some of these results are doubtful; see the notes after them.", "values": {"gap_slope_with_pressure_meV_per_GPa": -16.2, "gap_slope_with_log_volume_eV": 1.23, "least_direct_gap_slope_with_log_volume_eV": null, "hydrostatic_bulk_modulus_GPa": 76.0}, "structure": {"cell": {"a": 6.643, "b": 7.032, "c": 7.62, "alpha": 73.5, "beta": 89.24, "gamma": 75.84}, "sites": [["Bi", "2i", 0.2611, 0.543, 0.3678], ["Bi", "2i", 0.2647, 0.4962, 0.8777], ["Bi", "2i", 0.4883, 0.009, 0.2557], ["Sb", "1a", 0, 0, 0], ["Sb", "1b", 0, 0, 0.5], ["O", "2i", 0.0942, 0.9279, 0.2687], ["O", "2i", 0.1118, 0.7026, 0.6189], ["O", "2i", 0.1141, 0.7017, 0.0355], ["O", "2i", 0.2738, 0.0576, 0.524], ["O", "2i", 0.2741, 0.0499, 0.9424], ["O", "2i", 0.4703, 0.3775, 0.1839], ["O", "2i", 0.4722, 0.3381, 0.6371]], "relaxed_in": "r²SCAN", "starting_structure": "a measured one from the Crystallography Open Database"}, "ground_state": {"method": "r²SCAN", "program": "dft", "energy_above_hull_meV_per_atom": 0, "band_gap_eV": 2.84, "band_gap_with_spin_orbit_eV": 2.59, "magnetic_order": "none"}, "notes_on_the_results": {"notes": ["With 2% less and more volume (steps of 0.02 in ln V), and the shape and atoms relaxed, the pressure changes by +1.66 and −1.38 GPa, which is a bulk modulus of 76.0 GPa. Each 1% of volume changes a by 0.33%, b by 0.62% and c by 0.13%, and the angles too.", "The r²SCAN gap changes by −21 meV when squeezed and by +28 meV when stretched, so dE/d ln V is 1.23 eV and dE/dP is −16.2 meV per GPa.", "The least direct gap changes by −29 meV when squeezed and by +38 meV when stretched. Those make no single slope. The squeezed side alone gives a dE/d ln V of 1.46 eV and the stretched side 1.88, and neither counts as a result.", "The remaining notes are on the crystal's structure and ground state.", "Without spin–orbit coupling, a wide gap in r²SCAN of an oxide of Bi is typically within about 10% of the measured edge of absorption."]}, "run_times": {"this_property": ["r²SCAN relaxation in a fixed cell, 11 runs (22 atoms, 120 k-points): from 29 s (6 steps) to 60 s (7 steps) on 16 vCPUs (AMD EPYC), summing to 8.3 min.", "r²SCAN single point with band energies, 3 runs (22 atoms, 36 k-points): from 13 s to 14 s (both of those: bands at 81 k-points) on 16 vCPUs (AMD EPYC), summing to 41 s.", "Together these used 2.4 vCPU-hours."]}}